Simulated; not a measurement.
{"formula": "HfZrO4", "space_group": "P4/nbm", "property": "infrared spectrum", "method": {"name": "r²SCAN, from the harmonic vibrations at Γ and the Born charges", "program": "dft", "known_error": "In our tests of r²SCAN on 200 measured infrared and Raman lines of 41 crystals, half of the frequencies were within 1.6% and nine in ten within 7%, soft ones worst, but no intensity was compared with a measurement."}, "notes": ["By symmetry, the optical modes are 2A1g + B1g + 3B2g + 5Eg, seen in Raman spectra alone; 3A2u + 4Eu, seen in infrared spectra alone; and A1u + 2A2g + 2B1u + B2u, seen in neither.", "Only a few kinds of bond are examined in naming a mode's motion, so it may also stretch others.", "The lines are at their harmonic, transverse frequencies, and a negative one is imaginary. Stability away from Γ wasn't calculated. Intensities are areas, averaged over directions and for a mole of the formula as it's written. A relative one has the largest as 100, and is null where symmetry forbids the line. Brackets give the direction of the field that is absorbed. Only the main shares of the kinetic energy are given.", "The values leave out spin–orbit coupling.", "The remaining notes are on the crystal's structure and ground state.", "The gap in r²SCAN is typically 20 to 30% too narrow, by our tests."], "caution": "The crystal's structure or ground state is in some doubt; see the notes after the results.", "values": {"infrared_active_lines": 7, "strongest_line_cm-1": null, "as_calculated_for_the_unstable_structure": {"strongest_line_cm-1": 376, "its_intensity_km_per_mol": 2502, "total_intensity_km_per_mol": 6898, "highest_polar_longitudinal_frequency_cm-1": 722, "lines": [{"frequency_cm-1": -140, "symmetry": "B1g", "relative_intensity": null, "raman_active": true, "kinetic_energy": "O 100%"}, {"frequency_cm-1": 106, "symmetry": "A2g", "relative_intensity": null, "raman_active": false, "kinetic_energy": "Hf 100%"}, {"frequency_cm-1": 116, "symmetry": "B1u", "relative_intensity": null, "raman_active": false, "kinetic_energy": "O 100%", "motion": "stretches Zr–O"}, {"frequency_cm-1": 118, "symmetry": "Eg", "relative_intensity": null, "raman_active": true, "kinetic_energy": "Hf 64%, Zr 32%"}, {"frequency_cm-1": 133, "symmetry": "Eu (⊥ c)", "relative_intensity": 0, "raman_active": false, "kinetic_energy": "Zr 55%, Hf 39%"}, {"frequency_cm-1": 145, "symmetry": "A2u (∥ c)", "relative_intensity": 35, "raman_active": false, "kinetic_energy": "O 83%, Zr 16%", "motion": "stretches Zr–O"}, {"frequency_cm-1": 166, "symmetry": "B2g", "relative_intensity": null, "raman_active": true, "kinetic_energy": "Zr 98%"}, {"frequency_cm-1": 195, "symmetry": "Eu (⊥ c)", "relative_intensity": 69, "raman_active": false, "kinetic_energy": "O 90%", "motion": "stretches Zr–O"}, {"frequency_cm-1": 228, "symmetry": "Eg", "relative_intensity": null, "raman_active": true, "kinetic_energy": "O 55%, Hf 24%, Zr 21%"}, {"frequency_cm-1": 265, "symmetry": "A1g", "relative_intensity": null, "raman_active": true, "kinetic_energy": "O 100%", "motion": "stretches Zr–O"}, {"frequency_cm-1": 268, "symmetry": "A2u (∥ c)", "relative_intensity": 20, "raman_active": false, "kinetic_energy": "Hf 44%, O 29%, Zr 27%"}, {"frequency_cm-1": 279, "symmetry": "B2u", "relative_intensity": null, "raman_active": false, "kinetic_energy": "O 100%"}, {"frequency_cm-1": 351, "symmetry": "Eg", "relative_intensity": null, "raman_active": true, "kinetic_energy": "O 46%, Zr 43%"}, {"frequency_cm-1": 376, "symmetry": "Eu (⊥ c)", "relative_intensity": 100, "raman_active": false, "kinetic_energy": "O 86%"}, {"frequency_cm-1": 474, "symmetry": "A2u (∥ c)", "relative_intensity": 46, "raman_active": false, "kinetic_energy": "O 69%, Zr 29%", "motion": "stretches Zr–O"}, {"frequency_cm-1": 479, "symmetry": "B2g", "relative_intensity": null, "raman_active": true, "kinetic_energy": "O 100%", "motion": "stretches Zr–O"}, {"frequency_cm-1": 507, "symmetry": "Eg", "relative_intensity": null, "raman_active": true, "kinetic_energy": "O 99%"}, {"frequency_cm-1": 536, "symmetry": "A2g", "relative_intensity": null, "raman_active": false, "kinetic_energy": "O 100%"}, {"frequency_cm-1": 577, "symmetry": "Eu (⊥ c)", "relative_intensity": 6, "raman_active": false, "kinetic_energy": "O 99%", "motion": "stretches Zr–O"}, {"frequency_cm-1": 649, "symmetry": "Eg", "relative_intensity": null, "raman_active": true, "kinetic_energy": "O 96%", "motion": "stretches Zr–O"}, {"frequency_cm-1": 666, "symmetry": "B2g", "relative_intensity": null, "raman_active": true, "kinetic_energy": "O 98%", "motion": "stretches Zr–O"}, {"frequency_cm-1": 670, "symmetry": "A1u", "relative_intensity": null, "raman_active": false, "kinetic_energy": "O 100%"}, {"frequency_cm-1": 711, "symmetry": "B1u", "relative_intensity": null, "raman_active": false, "kinetic_energy": "O 100%", "motion": "stretches Zr–O"}, {"frequency_cm-1": 720, "symmetry": "A1g", "relative_intensity": null, "raman_active": true, "kinetic_energy": "O 100%", "motion": "stretches Zr–O"}]}}, "structure": {"origin_choice": 2, "cell": {"a": 5.111, "c": 5.081}, "sites": [["Hf", "2a", 0.25, 0.25, 0], ["Zr", "2d", 0.75, 0.25, 0.5], ["O", "8m", 0.0308, 0.9692, 0.243]], "relaxed_in": "r²SCAN", "starting_structure": "a calculated one from the Alexandria database"}, "ground_state": {"method": "r²SCAN", "program": "dft", "energy_above_hull_meV_per_atom": 49, "magnetic_order": "none"}, "notes_on_the_results": {"notes": ["No line or strength counts as a value, since the structure is unstable.", "The Born charges, as means over directions and each element's atoms, are 5.48 for Hf, 5.31 for Zr and −2.70 for O. A line's dipole needn't follow from the mean Born charges, since their principal values run from −3.31 to −2.12 for O.", "An imaginary frequency means that in r²SCAN the crystal would distort along that vibration. Moving the atoms along the vibration at 140i cm⁻¹ would lower the space group to Pban.", "The remaining notes are on the crystal's structure and ground state.", "Another structure of this formula, one from the Materials Project in space group I4_1md, lies 11 meV per atom below the crystal."]}, "run_times": {"this_property": ["r²SCAN DFPT Γ-point phonons, permittivity and Born charges with their ground state (12 atoms, 5×5×5 k-mesh, further k-points of its own for the field's response): 19 s on 16 vCPUs (AMD EPYC)."]}}